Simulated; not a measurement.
{"material": "amorphous Zr₀.₆Zn₀.₄O₁.₆ on 4H-SiC", "family": "amorphous insulators on GaN and silicon carbide", "design": {"channel": "4H-SiC", "host": "Zr", "guest": "Zn", "share": 0.4, "nitrogen": 0}, "what": "one periodic stack of amorphous Zr₀.₆Zn₀.₄O₁.₆ and 4H-SiC(0001), with two interfaces", "formula": "Zn16Zr24C120H24O76Si120", "method": "Quenched from the melt with the learned potential PET-MAD, and partly relaxed in r²SCAN with the channel's inner planes held. The barriers use this stack's line-up, HSE06 edges for the channel, and dielectric-dependent PBE0 edges for the vibrating glass. The channel is two mirrored halves, whose backs are capped with hydrogen and face each other across a gap.", "check_against_measurements": {"summary": "Barriers for holes were compared with 18 photoemission values from three groups, mostly of simple oxides on GaN. A change of insulator within one group's values was 0.63 eV off, against 1.03 eV for predicting no change, but among the metal oxides alone it was hardly better than predicting no change. Barriers for electrons failed the same check (1.6 eV off, no better than no change), and oxynitrides, the interface's own dipole and the other properties are unchecked.", "properties": {"barrier for holes": {"bar": "missed, with an error in a change of 0.63 eV, where 0.5 was allowed and predicting no change gives 1.03", "least_change_taken_as_resolved": "0.65 eV"}}, "failed": {"barrier for electrons": "an error in a change of 1.63 eV, against a bar of 0.50 and 1.60 for predicting no change"}}, "known_limit": "Against 12 measured cases on GaN and SiC, ten of this method's conduction edges were within about 0.8 eV, as often high as low. MgO's was about 3 eV too low, and that of an oxide of Al and Ti 1.5 eV too high. So a change in the barrier for electrons between insulators was no better than predicting none.", "caveats": ["By our own rule, a cell is partly crystallised if its cations' strongest Bragg peak is over half a perfect crystal's. Glassy ones have 0.15 to 0.4 of it, and some lie between.", "The hybrid's gaps of these glasses can miss those of real films by about 2 eV either way. Silica's is 9.9 eV against a measured 8.9 (Afanas'ev and Stesmans, 2000), and MgO's barriers on GaN are 2.3 eV for holes and 0.1 for electrons, against a measured 1.2 and 2.8 (Supardan and colleagues, 2019)."], "quench_ps": 13.8, "partly_crystallised": false, "strongest_bragg_peak_of_the_cations": 0.33, "barriers_ev": {"electrons": 0.087, "holes": 2.061}, "r2scan_gap_at_one_k_point_ev": 2.315, "largest_force_left_ev_angstrom": 0.13, "structure_from_learned_potential": {"lattice_angstrom": [[9.228, 5.328, 0.0], [-9.228, 5.328, 0.0], [0.0, 0.0, 46.098]], "sites_fractional": [["Si", 0.0022, 0.5013, 0.5947], ["Si", 0.1674, 0.8354, 0.5958], ["Si", 0.0035, 0.0026, 0.5946], ["Si", 0.1706, 0.3366, 0.5931], ["Si", 0.3321, 0.6652, 0.5951], ["Si", 0.3363, 0.1693, 0.5959], ["Si", 0.5002, 0.5033, 0.5956], ["Si", 0.6702, 0.8348, 0.5938], ["Si", 0.502, 0.0025, 0.5951], ["Si", 0.6707, 0.3379, 0.595], ["Si", 0.8364, 0.6677, 0.5944], ["Si", 0.8369, 0.1676, 0.5941], ["C", 0.1681, 0.6686, 0.5815], ["C", 0.3351, 0.001, 0.5817], ["C", 0.1691, 0.1682, 0.5809], ["C", 0.3358, 0.5027, 0.5804], ["C", 0.5005, 0.834, 0.5817], ["C", 0.5031, 0.3372, 0.5819], ["C", 0.6692, 0.6671, 0.5811], ["C", 0.8364, 0.0014, 0.5807], ["C", 0.6688, 0.1689, 0.5815], ["C", 0.8361, 0.5022, 0.5808], ["C", 0.0012, 0.835, 0.5812], ["C", 0.0019, 0.3349, 0.5807], ["Si", 0.167, 0.6672, 0.5403], ["Si", 0.3335, 0.0, 0.5405], ["Si", 0.1671, 0.1667, 0.54], ["Si", 0.334, 0.5006, 0.5397], ["Si", 0.4996, 0.8333, 0.5402], ["Si", 0.5004, 0.3341, 0.5405], ["Si", 0.667, 0.6663, 0.54], ["Si", 0.834, 0.0002, 0.5398], ["Si", 0.6667, 0.167, 0.5402], ["Si", 0.8336, 0.5004, 0.5399], ["Si", 0.0001, 0.8336, 0.5401], ["Si", 0.0001, 0.3336, 0.5398], ["C", 0.1667, 0.5, 0.5263], ["C", 0.3333, 0.8333, 0.5263], ["C", 0.1667, 1.0, 0.5263], ["C", 0.3333, 0.3333, 0.5263], ["C", 0.5, 0.6667, 0.5263], ["C", 0.5, 0.1667, 0.5263], ["C", 0.6667, 0.5, 0.5263], ["C", 0.8333, 0.8333, 0.5263], ["C", 0.6667, 1.0, 0.5263], ["C", 0.8333, 0.3333, 0.5263], ["C", 0.0, 0.6667, 0.5263], ["C", 0.0, 0.1667, 0.5263], ["Si", 0.1667, 0.5, 0.4852], ["Si", 0.3333, 0.8333, 0.4852], ["Si", 0.1667, 1.0, 0.4852], ["Si", 0.3333, 0.3333, 0.4852], ["Si", 0.5, 0.6667, 0.4852], ["Si", 0.5, 0.1667, 0.4852], ["Si", 0.6667, 0.5, 0.4852], ["Si", 0.8333, 0.8333, 0.4852], ["Si", 0.6667, 1.0, 0.4852], ["Si", 0.8333, 0.3333, 0.4852], ["Si", 0.0, 0.6667, 0.4852], ["Si", 0.0, 0.1667, 0.4852], ["C", 0.1667, 0.6667, 0.4716], ["C", 0.3333, 0.0, 0.4716], ["C", 0.1667, 0.1667, 0.4716], ["C", 0.3333, 0.5, 0.4716], ["C", 0.5, 0.8333, 0.4716], ["C", 0.5, 0.3333, 0.4716], ["C", 0.6667, 0.6667, 0.4716], ["C", 0.8333, 0.0, 0.4716], ["C", 0.6667, 0.1667, 0.4716], ["C", 0.8333, 0.5, 0.4716], ["C", 0.0, 0.8333, 0.4716], ["C", 0.0, 0.3333, 0.4716], ["Si", 0.1667, 0.6667, 0.4306], ["Si", 0.3333, 0.0, 0.4306], ["Si", 0.1667, 0.1667, 0.4306], ["Si", 0.3333, 0.5, 0.4306], ["Si", 0.5, 0.8333, 0.4306], ["Si", 0.5, 0.3333, 0.4306], ["Si", 0.6667, 0.6667, 0.4306], ["Si", 0.8333, 0.0, 0.4306], ["Si", 0.6667, 0.1667, 0.4306], ["Si", 0.8333, 0.5, 0.4306], ["Si", 0.0, 0.8333, 0.4306], ["Si", 0.0, 0.3333, 0.4306], ["C", 1.0, 0.5, 0.4171], ["C", 0.1667, 0.8333, 0.4171], ["C", 0.0, 0.0, 0.4171], ["C", 0.1667, 0.3333, 0.4171], ["C", 0.3333, 0.6667, 0.4171], ["C", 0.3333, 0.1667, 0.4171], ["C", 0.5, 0.5, 0.4171], ["C", 0.6667, 0.8333, 0.4171], ["C", 0.5, 1.0, 0.4171], ["C", 0.6667, 0.3333, 0.4171], ["C", 0.8333, 0.6667, 0.4171], ["C", 0.8333, 0.1667, 0.4171], ["Si", 1.0, 0.5, 0.376], ["Si", 0.1667, 0.8333, 0.376], ["Si", 0.0, 0.0, 0.376], ["Si", 0.1667, 0.3333, 0.376], ["Si", 0.3333, 0.6667, 0.376], ["Si", 0.3333, 0.1667, 0.376], ["Si", 0.5, 0.5, 0.376], ["Si", 0.6667, 0.8333, 0.376], ["Si", 0.5, 1.0, 0.376], ["Si", 0.6667, 0.3333, 0.376], ["Si", 0.8333, 0.6667, 0.376], ["Si", 0.8333, 0.1667, 0.376], ["C", 0.1667, 0.6667, 0.3623], ["C", 0.3333, 0.0, 0.3623], ["C", 0.1667, 0.1667, 0.3623], ["C", 0.3333, 0.5, 0.3623], ["C", 0.5, 0.8333, 0.3623], ["C", 0.5, 0.3333, 0.3623], ["C", 0.6667, 0.6667, 0.3623], ["C", 0.8333, 0.0, 0.3623], ["C", 0.6667, 0.1667, 0.3623], ["C", 0.8333, 0.5, 0.3623], ["C", 0.0, 0.8333, 0.3623], ["C", 0.0, 0.3333, 0.3623], ["H", 0.1667, 0.6667, 0.3391], ["H", 0.3333, 0.0, 0.3391], ["H", 0.1667, 0.1667, 0.3391], ["H", 0.3333, 0.5, 0.3391], ["H", 0.5, 0.8333, 0.3391], ["H", 0.5, 0.3333, 0.3391], ["H", 0.6667, 0.6667, 0.3391], ["H", 0.8333, 0.0, 0.3391], ["H", 0.6667, 0.1667, 0.3391], ["H", 0.8333, 0.5, 0.3391], ["H", 0.0, 0.8333, 0.3391], ["H", 0.0, 0.3333, 0.3391], ["Si", 0.999, 0.5021, 0.0003], ["Si", 0.1665, 0.8371, 0.0008], ["Si", 0.0061, 0.0025, 0.0006], ["Si", 0.1656, 0.3332, 0.9995], ["Si", 0.3295, 0.6663, 0.9989], ["Si", 0.3396, 0.1726, 0.0011], ["Si", 0.4991, 0.5055, 0.9995], ["Si", 0.6623, 0.8318, 0.0005], ["Si", 0.5003, 0.0007, 0.9998], ["Si", 0.6698, 0.3365, 0.0002], ["Si", 0.8329, 0.6685, 0.9992], ["Si", 0.8332, 0.1693, 0.9996], ["C", 0.1661, 0.6687, 0.0132], ["C", 0.3351, 0.0028, 0.0138], ["C", 0.1698, 0.1695, 0.0139], ["C", 0.3311, 0.5012, 0.013], ["C", 0.4967, 0.8323, 0.0135], ["C", 0.5039, 0.3399, 0.0134], ["C", 0.6665, 0.6684, 0.0137], ["C", 0.8345, 0.0014, 0.0124], ["C", 0.6672, 0.1678, 0.0135], ["C", 0.8341, 0.5032, 0.0138], ["C", 0.9994, 0.8344, 0.014], ["C", 0.9994, 0.3345, 0.0133], ["Si", 0.1667, 0.6669, 0.0544], ["Si", 0.3338, 0.0004, 0.0547], ["Si", 0.1672, 0.1672, 0.0547], ["Si", 0.3329, 0.5003, 0.0542], ["Si", 0.499, 0.8327, 0.0545], ["Si", 0.501, 0.3349, 0.0545], ["Si", 0.6666, 0.6668, 0.0545], ["Si", 0.8335, 0.0002, 0.0542], ["Si", 0.6669, 0.1669, 0.0545], ["Si", 0.8335, 0.5007, 0.0546], ["Si", 0.9996, 0.8333, 0.0547], ["Si", 0.9997, 0.3334, 0.0544], ["C", 0.1667, 0.5, 0.0682], ["C", 0.3333, 0.8333, 0.0682], ["C", 0.1667, 1.0, 0.0682], ["C", 0.3333, 0.3333, 0.0682], ["C", 0.5, 0.6667, 0.0682], ["C", 0.5, 0.1667, 0.0682], ["C", 0.6667, 0.5, 0.0682], ["C", 0.8333, 0.8333, 0.0682], ["C", 0.6667, 1.0, 0.0682], ["C", 0.8333, 0.3333, 0.0682], ["C", 0.0, 0.6667, 0.0682], ["C", 0.0, 0.1667, 0.0682], ["Si", 0.1667, 0.5, 0.1092], ["Si", 0.3333, 0.8333, 0.1092], ["Si", 0.1667, 1.0, 0.1092], ["Si", 0.3333, 0.3333, 0.1092], ["Si", 0.5, 0.6667, 0.1092], ["Si", 0.5, 0.1667, 0.1092], ["Si", 0.6667, 0.5, 0.1092], ["Si", 0.8333, 0.8333, 0.1092], ["Si", 0.6667, 1.0, 0.1092], ["Si", 0.8333, 0.3333, 0.1092], ["Si", 0.0, 0.6667, 0.1092], ["Si", 0.0, 0.1667, 0.1092], ["C", 0.1667, 0.6667, 0.1229], ["C", 0.3333, 0.0, 0.1229], ["C", 0.1667, 0.1667, 0.1229], ["C", 0.3333, 0.5, 0.1229], ["C", 0.5, 0.8333, 0.1229], ["C", 0.5, 0.3333, 0.1229], ["C", 0.6667, 0.6667, 0.1229], ["C", 0.8333, 0.0, 0.1229], ["C", 0.6667, 0.1667, 0.1229], ["C", 0.8333, 0.5, 0.1229], ["C", 0.0, 0.8333, 0.1229], ["C", 0.0, 0.3333, 0.1229], ["Si", 0.1667, 0.6667, 0.1639], ["Si", 0.3333, 0.0, 0.1639], ["Si", 0.1667, 0.1667, 0.1639], ["Si", 0.3333, 0.5, 0.1639], ["Si", 0.5, 0.8333, 0.1639], ["Si", 0.5, 0.3333, 0.1639], ["Si", 0.6667, 0.6667, 0.1639], ["Si", 0.8333, 0.0, 0.1639], ["Si", 0.6667, 0.1667, 0.1639], ["Si", 0.8333, 0.5, 0.1639], ["Si", 0.0, 0.8333, 0.1639], ["Si", 0.0, 0.3333, 0.1639], ["C", 1.0, 0.5, 0.1774], ["C", 0.1667, 0.8333, 0.1774], ["C", 0.0, 0.0, 0.1774], ["C", 0.1667, 0.3333, 0.1774], ["C", 0.3333, 0.6667, 0.1774], ["C", 0.3333, 0.1667, 0.1774], ["C", 0.5, 0.5, 0.1774], ["C", 0.6667, 0.8333, 0.1774], ["C", 0.5, 1.0, 0.1774], ["C", 0.6667, 0.3333, 0.1774], ["C", 0.8333, 0.6667, 0.1774], ["C", 0.8333, 0.1667, 0.1774], ["Si", 1.0, 0.5, 0.2185], ["Si", 0.1667, 0.8333, 0.2185], ["Si", 0.0, 0.0, 0.2185], ["Si", 0.1667, 0.3333, 0.2185], ["Si", 0.3333, 0.6667, 0.2185], ["Si", 0.3333, 0.1667, 0.2185], ["Si", 0.5, 0.5, 0.2185], ["Si", 0.6667, 0.8333, 0.2185], ["Si", 0.5, 1.0, 0.2185], ["Si", 0.6667, 0.3333, 0.2185], ["Si", 0.8333, 0.6667, 0.2185], ["Si", 0.8333, 0.1667, 0.2185], ["C", 0.1667, 0.6667, 0.2322], ["C", 0.3333, 0.0, 0.2322], ["C", 0.1667, 0.1667, 0.2322], ["C", 0.3333, 0.5, 0.2322], ["C", 0.5, 0.8333, 0.2322], ["C", 0.5, 0.3333, 0.2322], ["C", 0.6667, 0.6667, 0.2322], ["C", 0.8333, 0.0, 0.2322], ["C", 0.6667, 0.1667, 0.2322], ["C", 0.8333, 0.5, 0.2322], ["C", 0.0, 0.8333, 0.2322], ["C", 0.0, 0.3333, 0.2322], ["H", 0.1667, 0.6667, 0.2554], ["H", 0.3333, 0.0, 0.2554], ["H", 0.1667, 0.1667, 0.2554], ["H", 0.3333, 0.5, 0.2554], ["H", 0.5, 0.8333, 0.2554], ["H", 0.5, 0.3333, 0.2554], ["H", 0.6667, 0.6667, 0.2554], ["H", 0.8333, 0.0, 0.2554], ["H", 0.6667, 0.1667, 0.2554], ["H", 0.8333, 0.5, 0.2554], ["H", 0.0, 0.8333, 0.2554], ["H", 0.0, 0.3333, 0.2554], ["O", 0.4029, 0.1403, 0.9033], ["O", 0.7217, 0.8886, 0.748], ["O", 0.557, 0.606, 0.7274], ["Zr", 0.6736, 0.6768, 0.6588], ["Zn", 0.1322, 0.8781, 0.852], ["Zr", 0.4059, 0.6048, 0.9281], ["O", 0.2643, 0.6639, 0.7952], ["O", 0.2187, 0.8894, 0.7368], ["Zr", 0.5649, 0.8127, 0.7178], ["O", 0.9955, 0.5009, 0.6301], ["O", 0.8717, 0.4264, 0.7899], ["O", 0.6167, 0.998, 0.6965], ["Zn", 0.4995, 0.8341, 0.6477], ["Zn", 0.1396, 0.6781, 0.9382], ["O", 0.1823, 0.0277, 0.6863], ["O", 0.3174, 0.6572, 0.9628], ["O", 0.514, 0.0053, 0.6314], ["Zr", 0.5367, 0.4129, 0.7139], ["O", 0.048, 0.1082, 0.739], ["O", 0.3546, 0.1793, 0.9656], ["O", 0.4151, 0.0133, 0.7928], ["O", 0.2489, 0.5457, 0.9015], ["O", 0.6939, 0.5183, 0.6808], ["O", 0.246, 0.863, 0.9151], ["Zr", 0.1729, 0.6963, 0.7146], ["O", 0.3372, 0.1705, 0.6301], ["O", 0.1554, 0.1299, 0.9131], ["Zn", 0.5968, 0.4926, 0.8212], ["Zn", 0.6826, 0.1705, 0.6489], ["Zn", 0.3602, 0.1877, 0.6693], ["O", 0.6885, 0.3446, 0.6308], ["O", 0.0069, 0.0066, 0.6306], ["O", 0.1047, 0.2899, 0.6824], ["Zr", 0.6509, 0.9902, 0.9357], ["O", 0.1516, 0.3182, 0.9642], ["O", 0.833, 0.1715, 0.963], ["Zr", 0.4049, 0.9307, 0.8857], ["Zr", 0.154, 0.3202, 0.7248], ["Zn", 0.8694, 0.5402, 0.7548], ["O", 0.9092, 0.9772, 0.7968], ["O", 0.8319, 0.9769, 0.9229], ["O", 0.0218, 0.0066, 0.9646], ["Zr", 0.8465, 0.3802, 0.9324], ["Zr", 0.08, 0.4538, 0.7878], ["Zn", 0.5563, 0.4032, 0.9408], ["O", 0.4283, 0.4376, 0.9102], ["O", 0.0055, 0.2424, 0.8007], ["O", 0.2467, 0.4437, 0.7634], ["O", 0.8312, 0.6726, 0.9639], ["O", 0.0011, 0.5472, 0.908], ["O", 0.1104, 0.8274, 0.8051], ["O", 0.5061, 0.2064, 0.6982], ["O", 0.3874, 0.3882, 0.683], ["Zr", 0.8583, 0.4969, 0.66], ["Zr", 0.2941, 0.4838, 0.6617], ["O", 0.3411, 0.278, 0.7369], ["O", 0.6706, 0.8301, 0.6292], ["Zr", 0.4111, 0.1481, 0.8218], ["O", 0.2611, 0.8137, 0.8586], ["O", 0.3893, 0.7715, 0.7409], ["O", 0.6609, 0.1464, 0.91], ["O", 0.0231, 0.6783, 0.6844], ["Zr", 0.6308, 0.2778, 0.8793], ["Zr", 0.3117, 0.2691, 0.8823], ["O", 0.0714, 0.4926, 0.8343], ["Zn", 0.0063, 0.1754, 0.6498], ["Zr", 0.8838, 0.0969, 0.7637], ["Zr", 0.2453, 0.0284, 0.9359], ["Zn", 0.2011, 0.0584, 0.7283], ["O", 0.1535, 0.8376, 0.6308], ["O", 0.8535, 0.6989, 0.7683], ["O", 0.8294, 0.3568, 0.8646], ["O", 0.0774, 0.6046, 0.751], ["Zr", 0.0129, 0.1689, 0.9352], ["Zr", 0.0624, 0.4431, 0.8767], ["O", 0.1745, 0.3452, 0.6286], ["O", 0.8363, 0.6633, 0.6312], ["O", 0.8449, 0.8304, 0.6785], ["O", 0.515, 0.0905, 0.854], ["Zn", 0.8808, 0.4855, 0.8307], ["O", 0.4971, 0.5199, 0.631], ["O", 0.51, 0.9986, 0.9645], ["O", 0.5247, 0.568, 0.7905], ["O", 0.6943, 0.3852, 0.7373], ["O", 0.1673, 0.8461, 0.9654], ["O", 0.2559, 0.1967, 0.8024], ["O", 0.248, 0.1, 0.8525], ["O", 0.6529, 0.8283, 0.9648], ["Zn", 0.6785, 0.2694, 0.7772], ["O", 0.9828, 0.9233, 0.8454], ["O", 0.2273, 0.5551, 0.6984], ["O", 0.4933, 0.5149, 0.9639], ["O", 0.5565, 0.3188, 0.7982], ["O", 0.8089, 0.3119, 0.6818], ["Zn", 0.4031, 0.639, 0.7731], ["O", 0.68, 0.3419, 0.9648], ["Zr", 0.0796, 0.1322, 0.827], ["Zr", 0.6733, 0.1947, 0.714], ["Zn", 0.8321, 0.83, 0.9468], ["O", 0.7958, 0.609, 0.8314], ["O", 0.9618, 0.2896, 0.9107], ["Zn", 0.6782, 0.6918, 0.7611], ["O", 0.9822, 0.3085, 0.7456], ["O", 0.6991, 0.4214, 0.9122], ["O", 0.5083, 0.704, 0.6773], ["O", 0.1447, 0.2859, 0.8618], ["O", 0.9955, 0.5033, 0.9646], ["O", 0.8408, 0.1633, 0.6298], ["O", 0.5011, 0.8214, 0.9099], ["Zn", 0.373, 0.3583, 0.7765], ["Zr", 0.2596, 0.8323, 0.7773], ["O", 0.7021, 0.131, 0.7553], ["Zr", 0.0392, 0.8766, 0.6613], ["Zr", 0.9103, 0.7919, 0.8078], ["O", 0.5016, 0.3447, 0.8551], ["O", 0.3295, 0.6575, 0.6311]]}, "structure_after_r2scan": {"lattice_angstrom": [[9.228, 5.328, 0.0], [-9.228, 5.328, 0.0], [0.0, 0.0, 46.098]], "sites_fractional": [["Si", 0.0005, 0.4995, 0.5945], ["Si", 0.1663, 0.8337, 0.5955], ["Si", 0.0022, 0.0008, 0.5944], ["Si", 0.1692, 0.3348, 0.593], ["Si", 0.3309, 0.6634, 0.5949], ["Si", 0.335, 0.1672, 0.5956], ["Si", 0.4985, 0.501, 0.5951], ["Si", 0.6691, 0.833, 0.5938], ["Si", 0.5002, 0.0, 0.5949], ["Si", 0.6688, 0.3357, 0.5945], ["Si", 0.8349, 0.6656, 0.5942], ["Si", 0.8357, 0.1658, 0.594], ["C", 0.1669, 0.667, 0.5816], ["C", 0.334, 0.9994, 0.5816], ["C", 0.168, 0.1668, 0.5809], ["C", 0.3343, 0.5009, 0.5803], ["C", 0.4996, 0.8323, 0.5816], ["C", 0.5015, 0.3352, 0.5817], ["C", 0.668, 0.6656, 0.5811], ["C", 0.8351, 0.9997, 0.5807], ["C", 0.6675, 0.167, 0.5814], ["C", 0.8348, 0.5005, 0.5806], ["C", 0.0, 0.8333, 0.5812], ["C", 0.0008, 0.3335, 0.5807], ["Si", 0.1668, 0.6668, 0.5403], ["Si", 0.3334, 0.9996, 0.5404], ["Si", 0.1669, 0.1664, 0.54], ["Si", 0.3337, 0.5002, 0.5397], ["Si", 0.4994, 0.8329, 0.5402], ["Si", 0.5002, 0.3338, 0.5404], ["Si", 0.6669, 0.6661, 0.54], ["Si", 0.8338, 0.9999, 0.5398], ["Si", 0.6665, 0.1666, 0.5401], ["Si", 0.8335, 0.5002, 0.5398], ["Si", 0.9999, 0.8333, 0.5401], ["Si", 0.0, 0.3334, 0.5398], ["C", 0.1667, 0.5, 0.5263], ["C", 0.3333, 0.8333, 0.5263], ["C", 0.1667, 1.0, 0.5263], ["C", 0.3333, 0.3333, 0.5263], ["C", 0.5, 0.6667, 0.5263], ["C", 0.5, 0.1667, 0.5263], ["C", 0.6667, 0.5, 0.5263], ["C", 0.8333, 0.8333, 0.5263], ["C", 0.6667, 1.0, 0.5263], ["C", 0.8333, 0.3333, 0.5263], ["C", 0.0, 0.6667, 0.5263], ["C", 0.0, 0.1667, 0.5263], ["Si", 0.1667, 0.5, 0.4852], ["Si", 0.3333, 0.8333, 0.4852], ["Si", 0.1667, 1.0, 0.4852], ["Si", 0.3333, 0.3333, 0.4852], ["Si", 0.5, 0.6667, 0.4852], ["Si", 0.5, 0.1667, 0.4852], ["Si", 0.6667, 0.5, 0.4852], ["Si", 0.8333, 0.8333, 0.4852], ["Si", 0.6667, 1.0, 0.4852], ["Si", 0.8333, 0.3333, 0.4852], ["Si", 0.0, 0.6667, 0.4852], ["Si", 0.0, 0.1667, 0.4852], ["C", 0.1667, 0.6667, 0.4716], ["C", 0.3333, 0.0, 0.4716], ["C", 0.1667, 0.1667, 0.4716], ["C", 0.3333, 0.5, 0.4716], ["C", 0.5, 0.8333, 0.4716], ["C", 0.5, 0.3333, 0.4716], ["C", 0.6667, 0.6667, 0.4716], ["C", 0.8333, 0.0, 0.4716], ["C", 0.6667, 0.1667, 0.4716], ["C", 0.8333, 0.5, 0.4716], ["C", 0.0, 0.8333, 0.4716], ["C", 0.0, 0.3333, 0.4716], ["Si", 0.1667, 0.6667, 0.4306], ["Si", 0.3333, 0.0, 0.4306], ["Si", 0.1667, 0.1667, 0.4306], ["Si", 0.3333, 0.5, 0.4306], ["Si", 0.5, 0.8333, 0.4306], ["Si", 0.5, 0.3333, 0.4306], ["Si", 0.6667, 0.6667, 0.4306], ["Si", 0.8333, 0.0, 0.4306], ["Si", 0.6667, 0.1667, 0.4306], ["Si", 0.8333, 0.5, 0.4306], ["Si", 0.0, 0.8333, 0.4306], ["Si", 0.0, 0.3333, 0.4306], ["C", 1.0, 0.5, 0.4171], ["C", 0.1667, 0.8333, 0.4171], ["C", 0.0, 0.0, 0.4171], ["C", 0.1667, 0.3333, 0.4171], ["C", 0.3333, 0.6667, 0.4171], ["C", 0.3333, 0.1667, 0.4171], ["C", 0.5, 0.5, 0.4171], ["C", 0.6667, 0.8333, 0.4171], ["C", 0.5, 1.0, 0.4171], ["C", 0.6667, 0.3333, 0.4171], ["C", 0.8333, 0.6667, 0.4171], ["C", 0.8333, 0.1667, 0.4171], ["Si", 1.0, 0.5, 0.376], ["Si", 0.1667, 0.8333, 0.376], ["Si", 0.0, 0.0, 0.376], ["Si", 0.1667, 0.3333, 0.376], ["Si", 0.3333, 0.6667, 0.376], ["Si", 0.3333, 0.1667, 0.376], ["Si", 0.5, 0.5, 0.376], ["Si", 0.6667, 0.8333, 0.376], ["Si", 0.5, 1.0, 0.376], ["Si", 0.6667, 0.3333, 0.376], ["Si", 0.8333, 0.6667, 0.376], ["Si", 0.8333, 0.1667, 0.376], ["C", 0.1667, 0.6667, 0.3623], ["C", 0.3333, 0.0, 0.3623], ["C", 0.1667, 0.1667, 0.3623], ["C", 0.3333, 0.5, 0.3623], ["C", 0.5, 0.8333, 0.3623], ["C", 0.5, 0.3333, 0.3623], ["C", 0.6667, 0.6667, 0.3623], ["C", 0.8333, 0.0, 0.3623], ["C", 0.6667, 0.1667, 0.3623], ["C", 0.8333, 0.5, 0.3623], ["C", 0.0, 0.8333, 0.3623], ["C", 0.0, 0.3333, 0.3623], ["H", 0.1667, 0.6667, 0.3391], ["H", 0.3333, 0.0, 0.3391], ["H", 0.1667, 0.1667, 0.3391], ["H", 0.3333, 0.5, 0.3391], ["H", 0.5, 0.8333, 0.3391], ["H", 0.5, 0.3333, 0.3391], ["H", 0.6667, 0.6667, 0.3391], ["H", 0.8333, 0.0, 0.3391], ["H", 0.6667, 0.1667, 0.3391], ["H", 0.8333, 0.5, 0.3391], ["H", 0.0, 0.8333, 0.3391], ["H", 0.0, 0.3333, 0.3391], ["Si", 0.9971, 0.4998, 1.0], ["Si", 0.1655, 0.8347, 0.0009], ["Si", 0.005, 0.0005, 0.0007], ["Si", 0.1647, 0.3317, 0.9994], ["Si", 0.3284, 0.6641, 0.9991], ["Si", 0.3382, 0.1706, 0.0009], ["Si", 0.4981, 0.5036, 0.9994], ["Si", 0.6615, 0.8304, 0.0006], ["Si", 0.4991, 0.9988, 0.9998], ["Si", 0.6683, 0.3346, 0.0003], ["Si", 0.8323, 0.667, 0.9991], ["Si", 0.8318, 0.1674, 0.9998], ["C", 0.1646, 0.6664, 0.0131], ["C", 0.3341, 0.0013, 0.0137], ["C", 0.1691, 0.1682, 0.0137], ["C", 0.3303, 0.4994, 0.013], ["C", 0.4958, 0.8309, 0.0135], ["C", 0.5024, 0.3379, 0.0133], ["C", 0.6657, 0.6668, 0.0135], ["C", 0.8338, 0.0, 0.0124], ["C", 0.6659, 0.1662, 0.0135], ["C", 0.833, 0.5014, 0.0136], ["C", 0.9987, 0.8328, 0.0141], ["C", 0.9986, 0.3331, 0.0131], ["Si", 0.1663, 0.6664, 0.0544], ["Si", 0.3336, 0.0002, 0.0546], ["Si", 0.1672, 0.167, 0.0546], ["Si", 0.3327, 0.4999, 0.0542], ["Si", 0.4987, 0.8324, 0.0545], ["Si", 0.5006, 0.3346, 0.0545], ["Si", 0.6664, 0.6663, 0.0544], ["Si", 0.8335, 1.0, 0.0542], ["Si", 0.6667, 0.1665, 0.0545], ["Si", 0.8333, 0.5006, 0.0545], ["Si", 0.9994, 0.8329, 0.0547], ["Si", 0.9996, 0.3332, 0.0544], ["C", 0.1667, 0.5, 0.0682], ["C", 0.3333, 0.8333, 0.0682], ["C", 0.1667, 1.0, 0.0682], ["C", 0.3333, 0.3333, 0.0682], ["C", 0.5, 0.6667, 0.0682], ["C", 0.5, 0.1667, 0.0682], ["C", 0.6667, 0.5, 0.0682], ["C", 0.8333, 0.8333, 0.0682], ["C", 0.6667, 1.0, 0.0682], ["C", 0.8333, 0.3333, 0.0682], ["C", 0.0, 0.6667, 0.0682], ["C", 0.0, 0.1667, 0.0682], ["Si", 0.1667, 0.5, 0.1092], ["Si", 0.3333, 0.8333, 0.1092], ["Si", 0.1667, 1.0, 0.1092], ["Si", 0.3333, 0.3333, 0.1092], ["Si", 0.5, 0.6667, 0.1092], ["Si", 0.5, 0.1667, 0.1092], ["Si", 0.6667, 0.5, 0.1092], ["Si", 0.8333, 0.8333, 0.1092], ["Si", 0.6667, 1.0, 0.1092], ["Si", 0.8333, 0.3333, 0.1092], ["Si", 0.0, 0.6667, 0.1092], ["Si", 0.0, 0.1667, 0.1092], ["C", 0.1667, 0.6667, 0.1229], ["C", 0.3333, 0.0, 0.1229], ["C", 0.1667, 0.1667, 0.1229], ["C", 0.3333, 0.5, 0.1229], ["C", 0.5, 0.8333, 0.1229], ["C", 0.5, 0.3333, 0.1229], ["C", 0.6667, 0.6667, 0.1229], ["C", 0.8333, 0.0, 0.1229], ["C", 0.6667, 0.1667, 0.1229], ["C", 0.8333, 0.5, 0.1229], ["C", 0.0, 0.8333, 0.1229], ["C", 0.0, 0.3333, 0.1229], ["Si", 0.1667, 0.6667, 0.1639], ["Si", 0.3333, 0.0, 0.1639], ["Si", 0.1667, 0.1667, 0.1639], ["Si", 0.3333, 0.5, 0.1639], ["Si", 0.5, 0.8333, 0.1639], ["Si", 0.5, 0.3333, 0.1639], ["Si", 0.6667, 0.6667, 0.1639], ["Si", 0.8333, 0.0, 0.1639], ["Si", 0.6667, 0.1667, 0.1639], ["Si", 0.8333, 0.5, 0.1639], ["Si", 0.0, 0.8333, 0.1639], ["Si", 0.0, 0.3333, 0.1639], ["C", 1.0, 0.5, 0.1774], ["C", 0.1667, 0.8333, 0.1774], ["C", 0.0, 0.0, 0.1774], ["C", 0.1667, 0.3333, 0.1774], ["C", 0.3333, 0.6667, 0.1774], ["C", 0.3333, 0.1667, 0.1774], ["C", 0.5, 0.5, 0.1774], ["C", 0.6667, 0.8333, 0.1774], ["C", 0.5, 1.0, 0.1774], ["C", 0.6667, 0.3333, 0.1774], ["C", 0.8333, 0.6667, 0.1774], ["C", 0.8333, 0.1667, 0.1774], ["Si", 1.0, 0.5, 0.2185], ["Si", 0.1667, 0.8333, 0.2185], ["Si", 0.0, 0.0, 0.2185], ["Si", 0.1667, 0.3333, 0.2185], ["Si", 0.3333, 0.6667, 0.2185], ["Si", 0.3333, 0.1667, 0.2185], ["Si", 0.5, 0.5, 0.2185], ["Si", 0.6667, 0.8333, 0.2185], ["Si", 0.5, 1.0, 0.2185], ["Si", 0.6667, 0.3333, 0.2185], ["Si", 0.8333, 0.6667, 0.2185], ["Si", 0.8333, 0.1667, 0.2185], ["C", 0.1667, 0.6667, 0.2322], ["C", 0.3333, 0.0, 0.2322], ["C", 0.1667, 0.1667, 0.2322], ["C", 0.3333, 0.5, 0.2322], ["C", 0.5, 0.8333, 0.2322], ["C", 0.5, 0.3333, 0.2322], ["C", 0.6667, 0.6667, 0.2322], ["C", 0.8333, 0.0, 0.2322], ["C", 0.6667, 0.1667, 0.2322], ["C", 0.8333, 0.5, 0.2322], ["C", 0.0, 0.8333, 0.2322], ["C", 0.0, 0.3333, 0.2322], ["H", 0.1667, 0.6667, 0.2554], ["H", 0.3333, 0.0, 0.2554], ["H", 0.1667, 0.1667, 0.2554], ["H", 0.3333, 0.5, 0.2554], ["H", 0.5, 0.8333, 0.2554], ["H", 0.5, 0.3333, 0.2554], ["H", 0.6667, 0.6667, 0.2554], ["H", 0.8333, 0.0, 0.2554], ["H", 0.6667, 0.1667, 0.2554], ["H", 0.8333, 0.5, 0.2554], ["H", 0.0, 0.8333, 0.2554], ["H", 0.0, 0.3333, 0.2554], ["O", 0.3919, 0.1252, 0.9038], ["O", 0.7115, 0.8737, 0.7479], ["O", 0.5473, 0.5923, 0.7271], ["Zr", 0.6697, 0.6708, 0.6582], ["Zn", 0.1129, 0.8623, 0.8547], ["Zr", 0.3961, 0.5954, 0.9288], ["O", 0.2514, 0.6473, 0.7953], ["O", 0.2143, 0.8781, 0.7369], ["Zr", 0.5525, 0.7982, 0.7182], ["O", 0.9911, 0.4969, 0.63], ["O", 0.8586, 0.4081, 0.7898], ["O", 0.6032, 0.983, 0.6967], ["Zn", 0.4991, 0.8313, 0.6479], ["Zn", 0.12, 0.6699, 0.9381], ["O", 0.1766, 0.0168, 0.6862], ["O", 0.3149, 0.6524, 0.963], ["O", 0.5114, 0.001, 0.6312], ["Zr", 0.5297, 0.4014, 0.713], ["O", 0.0385, 0.0927, 0.7389], ["O", 0.3524, 0.1764, 0.9651], ["O", 0.409, 0.9979, 0.7937], ["O", 0.2417, 0.5422, 0.9015], ["O", 0.6878, 0.5107, 0.6806], ["O", 0.2183, 0.85, 0.9138], ["Zr", 0.1613, 0.6836, 0.7145], ["O", 0.3351, 0.1673, 0.6298], ["O", 0.1473, 0.1238, 0.9132], ["Zn", 0.5862, 0.4758, 0.8213], ["Zn", 0.678, 0.167, 0.648], ["Zn", 0.3534, 0.1765, 0.6688], ["O", 0.6851, 0.342, 0.6303], ["O", 0.0041, 0.0022, 0.6306], ["O", 0.1013, 0.2841, 0.6824], ["Zr", 0.6453, 0.983, 0.936], ["O", 0.1511, 0.3164, 0.9639], ["O", 0.8301, 0.1672, 0.963], ["Zr", 0.3818, 0.9085, 0.8859], ["Zr", 0.144, 0.3038, 0.7248], ["Zn", 0.8586, 0.5247, 0.7553], ["O", 0.8982, 0.9622, 0.7967], ["O", 0.8277, 0.9729, 0.9225], ["O", 0.0209, 0.0037, 0.9644], ["Zr", 0.8343, 0.3691, 0.9324], ["Zr", 0.0676, 0.4376, 0.7879], ["Zn", 0.5425, 0.3884, 0.9411], ["O", 0.4163, 0.4265, 0.9102], ["O", 0.9944, 0.2266, 0.8003], ["O", 0.2342, 0.4264, 0.7635], ["O", 0.8327, 0.6712, 0.9637], ["O", 0.9859, 0.5375, 0.9071], ["O", 0.1045, 0.8213, 0.8042], ["O", 0.4994, 0.1951, 0.6976], ["O", 0.3839, 0.3801, 0.6821], ["Zr", 0.8522, 0.4884, 0.6595], ["Zr", 0.2927, 0.4799, 0.6613], ["O", 0.3322, 0.2648, 0.7363], ["O", 0.6687, 0.8264, 0.6293], ["Zr", 0.397, 0.1299, 0.8226], ["O", 0.2391, 0.7912, 0.8587], ["O", 0.379, 0.7562, 0.7421], ["O", 0.6666, 0.1492, 0.9117], ["O", 0.015, 0.6692, 0.6842], ["Zr", 0.6194, 0.2617, 0.88], ["Zr", 0.302, 0.2581, 0.8826], ["O", 0.0588, 0.4754, 0.8339], ["Zn", 0.0031, 0.1712, 0.6495], ["Zr", 0.8734, 0.0807, 0.7636], ["Zr", 0.234, 0.0208, 0.9367], ["Zn", 0.193, 0.0442, 0.7281], ["O", 0.1521, 0.8342, 0.6306], ["O", 0.8459, 0.6866, 0.7679], ["O", 0.8165, 0.341, 0.8645], ["O", 0.0653, 0.5879, 0.7506], ["Zr", 0.0077, 0.1651, 0.9359], ["Zr", 0.0546, 0.4371, 0.8771], ["O", 0.1721, 0.3422, 0.6286], ["O", 0.834, 0.6593, 0.6311], ["O", 0.8406, 0.8223, 0.6783], ["O", 0.4994, 0.071, 0.8553], ["Zn", 0.8679, 0.4675, 0.8307], ["O", 0.495, 0.5164, 0.6307], ["O", 0.5066, 0.9942, 0.9645], ["O", 0.5142, 0.551, 0.7901], ["O", 0.6837, 0.3712, 0.7373], ["O", 0.1664, 0.8418, 0.9655], ["O", 0.2445, 0.182, 0.8029], ["O", 0.2339, 0.0824, 0.853], ["O", 0.6522, 0.8269, 0.9648], ["Zn", 0.6642, 0.2515, 0.7771], ["O", 0.9669, 0.9072, 0.8456], ["O", 0.2251, 0.5524, 0.6977], ["O", 0.4907, 0.5108, 0.9636], ["O", 0.5415, 0.2997, 0.7984], ["O", 0.7992, 0.3002, 0.6813], ["Zn", 0.3912, 0.6211, 0.7738], ["O", 0.6753, 0.3374, 0.9649], ["Zr", 0.0677, 0.1179, 0.8275], ["Zr", 0.6652, 0.1821, 0.7137], ["Zn", 0.8278, 0.8255, 0.9466], ["O", 0.7868, 0.5943, 0.8304], ["O", 0.9586, 0.2848, 0.9106], ["Zn", 0.6696, 0.6764, 0.7606], ["O", 0.9701, 0.2909, 0.7445], ["O", 0.6856, 0.4096, 0.9118], ["O", 0.5042, 0.6962, 0.6772], ["O", 0.1401, 0.2762, 0.8612], ["O", 0.9901, 0.4974, 0.9641], ["O", 0.8383, 0.1611, 0.6296], ["O", 0.4903, 0.8157, 0.9104], ["Zn", 0.3624, 0.3407, 0.7763], ["Zr", 0.2536, 0.8193, 0.7774], ["O", 0.6923, 0.1169, 0.7549], ["Zr", 0.0333, 0.8679, 0.6607], ["Zr", 0.903, 0.7791, 0.8075], ["O", 0.4899, 0.3272, 0.8549], ["O", 0.3292, 0.6549, 0.631]]}, "definitions": "The barrier for holes is the channel's valence edge less the insulator's, and that for electrons is the insulator's conduction edge less the channel's. By our own rule, the glass's valence edge passes over one filled level for every 20 anions, which in oxides usually puts it 0.2 to 0.7 eV under the highest, and with nitrogen can put it further. Its conduction edge passes over up to as many empty levels that are spread over fewer than ten atoms.", "run_times": ["r²SCAN and HSE06 on the channel's crystal (8 atoms): 8 s on 16 vCPUs (Intel Xeon).", "melt, quench and vibrations of the glass with PET-MAD, 6 runs (109 atoms): 2,096 to 2,521 s each on 4 vCPUs (AMD EPYC).", "r²SCAN relaxation of the glass in the DFT code, 6 runs (109 atoms): 171 to 1,187 s each on 16 vCPUs (AMD EPYC, Intel Xeon).", "levels of the glass in the DFT code, once with HSE06 and twice with dielectric-dependent PBE0, 6 runs (109 atoms): 314 to 492 s each on 16 vCPUs (AMD EPYC, Intel Xeon).", "melt and quench of the insulator on the channel with PET-MAD, 10 runs (284 atoms): 962 to 2,469 s each on 16 vCPUs (AMD EPYC).", "r²SCAN relaxation of the stack in the DFT code, 10 runs (380 atoms): 223 to 596 s each on 16 vCPUs (Intel Xeon)."]}